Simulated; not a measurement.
{"formula": "Sc3Mg7", "space_group": "C2/m", "property": "orbital make-up of the electronic states", "method": {"name": "r²SCAN, with Löwdin's projections of the states", "program": "our DFT code", "known_error": "In our tests on 61 crystals, our DFT code and VASP agreed within 0.05 eV on a centre and 1 point on a share nine times in ten, but another choice of orbitals often changes a share by 10 to 60% of itself, and typically moves a centre by 0.1 eV, or by 0.3 for an early metal's d and 0.7 for a metal's p."}, "notes": ["Our DFT code projects the states on free atoms' orbitals, made orthogonal by Löwdin's method, and our own script averages over energy, so counts and shares are approximate.", "A shell's centre is the mean energy of the middle 80% of its filled states, over all its element's atoms, and its marks are the means around their 10% and 90% points. Its count includes its share of the bonds, so a formally empty shell has one too.", "Energies are from the Fermi level, and states are counted down to −17 eV. A shell may have gaps between its marks, so its centre is a mean and needn't be a level. Weight in a distant band can pull a mark far out, and the centre too.", "Densities of states are of both spins, and are converged to about 5%, except beside narrow peaks and in dips. Those at the Fermi level are averaged over about 0.1 eV, so beside a steep edge they take in its tail.", "The rest of the states lies in shells that aren't named, such as most elements' outer s, or in no orbital, as between the atoms. Most metals' empty p shells aren't projected on, so their neighbours' counts and shares take in part of that weight.", "The d shell of Sc is wide enough to take in part of the neighbours' states, so its weight in the filled states and at the Fermi level can be too high."], "values": {"filled_shells": {"Sc 3d": {"electrons_per_atom": 2.2, "centre_eV": -0.95, "lower_mark_eV": -2.7, "upper_mark_eV": -0.1}}, "states_at_the_fermi_level_per_eV_per_atom": 0.7, "mean_states_per_eV_per_atom_in_ranges_from_the_fermi_level": {"−1.5 to 0 eV": 0.66, "−0.3 to 0 eV": 0.75, "0 to 0.3 eV": 0.67, "0 to 1.5 eV": 0.78}, "shares_at_the_fermi_level_percent": {"Sc 3d": 65, "the rest": 35}, "states_at_the_fermi_level_per_eV_per_atom_of_its_element": {"Sc 3d": 1.52}}, "structure": {"cell": {"a": 15.55, "b": 4.968, "c": 6.215, "beta": 107.86}, "sites": [["Sc", "2a", 0, 0, 0], ["Sc", "4i", 0.2033, 0, 0.7976], ["Mg", "2c", 0, 0, 0.5], ["Mg", "4i", 0.1995, 0, 0.2949], ["Mg", "4i", 0.3958, 0, 0.6111], ["Mg", "4i", 0.4024, 0, 0.1157]], "relaxed_in": "r²SCAN", "starting_structure": "a calculated one from the Alexandria database"}, "ground_state": {"method": "r²SCAN", "program": "our DFT code", "energy_above_hull_meV_per_atom": 8, "magnetic_order": "none"}, "notes_on_the_results": {"notes": ["Within 1.5 eV of the Fermi level the density of states, per eV and atom and averaged over about 0.1 eV, is highest (1.54) at the upper end of that range. Within 1.5 eV of the Fermi level it is lowest (0.45) at the lower end of that range."]}, "run_times": {"this_property": ["Our DFT code, r²SCAN single point with density of states (10 atoms, 384 k-points, 2,156-point k-mesh for the density of states): 41 s on 16 vCPUs (AMD EPYC)."]}}